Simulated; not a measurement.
{"formula": "Pd4Cu3Te", "space_group": "Fmmm", "property": "optical response and colour of a metal", "method": {"name": "r²SCAN", "program": "dft", "known_error": "In our tests on 21 metals, its reflectance near 633 nm missed the measured one by 4 percentage points in the median, but by 19 to 28 in copper, TiN and AuAl₂, and in an earlier test by 38 in VN."}, "notes": ["The spectrum is that of independent particles, without local fields or spin–orbit coupling. The free electrons' damping isn't calculated, but taken as 0.1 eV. The transitions between bands are smeared by 0.1 eV, and their lifetimes, which would smooth peaks and dips, are left out.", "A reflectance is a flat surface's at normal incidence, and the colour is that of its mirror reflection in daylight. They and ε are means over polarisations. The film is free-standing and has that mean ε, and the sunlight is AM1.5G. The sphere is far smaller than the wavelength, and a value for a range is a mean over photon energy.", "r²SCAN puts the filled d bands of Cu too high, so any transitions from them begin too low, in a true metal by some tenths of an eV.", "The lowest plasmon is taken as the first energy at which ε₁ rises through zero with an ε₂ under 2, or under 5 if that zero is sharp."], "structure": {"cell": {"a": 5.809, "b": 7.119, "c": 11.261}, "sites": [["Pd", "16j", 0.25, 0.25, 0.1277], ["Cu", "4a", 0, 0, 0], ["Cu", "8i", 0, 0, 0.2427], ["Te", "4b", 0, 0, 0.5]], "relaxed_in": "r²SCAN", "starting_structure": "a calculated one from the Alexandria database"}, "values": {"unscreened_plasma_energy_of_free_electrons_eV": 4.75, "least_unscreened_plasma_energy_over_polarisations_eV": 3.77, "polarisation_of_plasmon_and_onset": "along b", "lowest_plasmon_eV": null, "interband_onset_eV": null, "reflectance_percent": {"450 nm": 51, "550 nm": 60, "633 nm": 62, "650 nm": 63}, "permittivity_at_633_nm": {"ε1": -7.5, "ε2": 21}, "interband_ε2": {"0.5 eV": 39, "0.75 eV": 36, "1 eV": 33, "1.25 eV": 29, "1.5 eV": 26, "2 eV": 20, "3 eV": 11, "5 eV": 6.1}, "plasmonic_quality_−ε1/ε2_at_633_nm": 0.35, "colour_CIELAB": {"L*": 81, "a*": -1, "b*": 8, "C*": 8}, "sunlight_absorbed_by_an_opaque_piece_percent": 39, "daylight_through_a_10_nm_film_percent": 25, "width_of_hyperbolic_range_eV": 0.0, "absorption_of_a_small_sphere_in_water_um2_per_um3": {"400 to 700 nm": 19, "700 to 1350 nm": 4.6}, "mean_interband_ε2_from_800_to_2500_nm": 32}, "ground_state": {"method": "r²SCAN", "program": "dft", "energy_above_hull_meV_per_atom": 62, "magnetic_order": "none"}, "notes_on_the_results": {"notes": ["The free electrons' plasma energy is 4.75 eV (4.6 along a, 5.7 along b and 3.8 along c). The plasmon is given for light polarised along b, where the crystal conducts best. That polarisation's ε₁ first rises through zero at 5.96 eV, but with an ε₂ of 4.0 that is too damped to count as a plasmon. With such a loss a zero counts only if its width is under a fifth of its energy, and this one's width is 2.27 eV. That polarisation has no plasmon up to 24 eV.", "For light polarised along b, the ε₂ of the transitions between bands is already over 1 at 0.3 eV, the lowest energy that is looked at, so no onset is given.", "At 633 nm, depending on the polarisation, it reflects 60% along a, 64% along b and 63% along c, a contrast of 4 points.", "The absorption of a small sphere of it in water has no strong, clear peak between 0.5 and 5 eV, but rises to 70 μm² per μm³ by 5 eV. The sphere's plasmon needs ε₁ near −3.5 and a small ε₂.", "From 4.83 eV to 6.47 eV, ε₁ is negative for one polarisation and positive for another, and that is the widest of several such stretches. But to count as hyperbolic it has to be larger in size than ε₂ in both, and no such range is 0.05 eV wide. Within that stretch it comes nearest at 5.24 eV, where ε is −0.48 + 5.3i along a, −2.3 + 5.5i along b and 2.0 + 6.5i along c."]}, "run_times": {"this_property": ["r²SCAN single point with independent-particle optics (8 atoms, 480 k-points, 240-point k-mesh for the optics, 132 bands, k·p interpolation between the k-points): 2.2 min on 4 vCPUs (AMD EPYC)."]}}